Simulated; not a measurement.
{"formula": "BiCuO2", "space_group": "P2_1/m", "property": "point defect", "of": {"defect": "Mg on Cu's site"}, "method": {"name": "HSE06 supercell at one k-point, with the atoms held where r²SCAN+rVV10 left them after a search in PBEsol, and corrected for its size", "program": "VASP 6.6.1, with our DFT code for the band gap and the permittivities, and pydefect 0.10.1 for the correction"}, "notes": ["Charges from +1 to −1 were calculated, in a supercell of 64 atoms whose images lie 9.7 Å apart. There, at one mean-value k-point, away from Γ, VASP relaxed nine defect structures with PBEsol, and then, with r²SCAN+rVV10, the best at each charge that the defect held. A relaxation stops, often at its first step in the second functional, once it is predicted to gain under 4 meV more in the first or 8 meV in the second, and that gain is counted. One that runs out of steps may have up to 50 meV left. The size correction (after Kumagai and Oba) uses a static permittivity of 7 to 37 by axis.", "Only the nearest neighbours are listed, so longer bonds may be left out.", "A shallow level's depth isn't the hybrid's own, since the model takes its mass and permittivity from the study in r²SCAN.", "The remaining notes are on the crystal's structure and ground state.", "r²SCAN binds monovalent Cu in oxides too weakly against divalent Cu and the metal, by about 0.1 eV for each Cu atom in our test against measurement. So it makes Cu₂O unstable against CuO and Cu, though the real one is stable.", "r²SCAN+rVV10 puts Cu's and Ag's filled d levels too high, so such a compound's gap is typically 0.8 to 1.5 eV too narrow, and can close."], "caution": "Some of these results are doubtful; see the notes after them.", "values": {"host_band_gap_eV": 1.83, "stable_charges": [1, 0], "transition_levels": [{"charges": "+1/0", "above_valence_band_eV": 1.82, "below_conduction_band_eV": 0.01, "kind": "shallow donor"}]}, "structure": {"cell": {"a": 6.019, "b": 3.559, "c": 6.624, "beta": 117.71}, "sites": [["Bi", "2e", 0.0864, 0.25, 0.2723], ["Cu", "2e", 0.4667, 0.25, 0.8393], ["O", "2e", 0.1248, 0.25, 0.6964], ["O", "2e", 0.7994, 0.25, 0.9205]], "relaxed_in": "r²SCAN+rVV10", "starting_structure": "a calculated one from the Materials Project"}, "ground_state": {"method": "r²SCAN+rVV10", "program": "our DFT code", "energy_above_hull_meV_per_atom": 63, "magnetic_order": "none"}, "notes_on_the_results": {"notes": ["VASP then ran HSE06 on two of the defect's structures and on the perfect cell, with the atoms held. Those are the states that were stable in r²SCAN or might become so, and the hybrid hasn't tested any other charge. The valence-band top is the perfect cell's highest level, moved by r²SCAN's step from its k-point to the true top, and the gap of 1.8 eV is HSE06's by our DFT code. These values leave out spin–orbit coupling, which narrows the ground state's gap by 0.07 eV.", "As the Fermi level rises through the gap, the defect's charge goes from +1 to 0. (+1/0) is shallow: no deeper state of its electron was found, and a hydrogen-like model with a calculated band mass of 0.42 free-electron masses binds it by roughly 0.013 eV. No negative state was found to be stable in the gap.", "Counting from the valence-band top, the study from r²SCAN+rVV10's energies, in the same gap, has (+1/0) shallow, about 0.013 eV from the conduction-band bottom by a hydrogen-like model.", "At a charge of +1, it has 4 O at 1.94 to 2.10 Å, where Cu had 2 O at 1.82 Å, and lies 0.9 Å off the site.", "In HSE06 some of the charge is in a band at a charge of 0, so that state is left out.", "At a charge of −1 the extra electrons spread widely from each of the search's usual starting structures that settled in PBEsol, whose conduction band lies too low. So three distorted starting structures were relaxed again at a k-point where that band lies 0.46 eV higher. None gave a settled structure with those electrons localised in the gap. A DX centre isn't ruled out.", "These further numbers aren't settled. A state at a charge of 0 isn't counted, since some of the charge is in a band. If it is counted, then by HSE06's own states, at +1 and 0, (+1/0) lies 0.33 eV inside the conduction band. The energy of so spread an electron depends on the cell. At its one k-point, the perfect crystal's lowest empty level lies 0.50 eV above the conduction-band bottom, and the electron gains up to 0.13 eV by exchange with itself.", "The remaining notes are on the crystal's structure and ground state.", "Learned potentials relaxed some other structures of this formula and put them higher, and DFT didn't calculate them, so one may still be lower."], "on_the_method": {"known_error": "Twenty donors' levels were 0.13 eV from measured ones on average, but the eight deeper than 0.1 eV were 0.3 off and the worst 1.2."}}, "run_times": {"this_property": ["Our DFT code, r²SCAN single point, 2 runs (8 atoms): 7 s (80 k-points) and 12 s (288 k-points) on 4 vCPUs (AMD EPYC).", "Our DFT code, r²SCAN single point with band energies, 3 runs (8 atoms, 80 k-points): from 9 s (bands at 42 k-points) to 17 s (bands at 153 k-points) on 4 vCPUs (AMD EPYC), summing to 35 s.", "Our DFT code, HSE06 single point with band energies (8 atoms, 128 k-points, bands at 2 k-points): 60 s on 16 vCPUs (AMD EPYC).", "Our DFT code, r²SCAN single point with band energies (8 atoms, 150 k-points, bands at 4 k-points): 9 s on 4 vCPUs (AMD EPYC).", "Our DFT code, r²SCAN DFPT Γ-point phonons, permittivity and Born charges with their ground state (8 atoms, 180 k-points, further k-points of its own for the field's response): 44 s on 16 vCPUs (AMD EPYC).", "pydefect, finite-size charge corrections, 9 runs: 2 to 3 s each on 4 vCPUs, summing to 19 s.", "Its runs, timed or not, include those on the perfect crystal, and the semilocal search for the defect's structures."]}}